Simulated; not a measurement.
{"material": "amorphous Hf₆₈Lu₃₂ oxide", "family": "amorphous high-κ oxides", "design": {"base": "Hf", "second": "Lu", "second_percent": 32, "third": null, "third_percent": 0, "fourth": null, "fourth_percent": 0, "nitrogen": 0}, "nominal_atomic_percent": {"Hf": 23.94, "Lu": 11.27, "O": 64.79}, "method": "One cell of this glass, which learned potentials quenched from the melt and DFT then relaxed. One cell's values scatter about the glass's. Springs kept the hot anions from pairing. So fast a quench leaves more disorder than a real glass has, and the composition may really crystallise or unmix. VASP then calculated the cells in r²SCAN+rVV10 at one k-point, without spin. A cell counts as relaxed if no force is over 0.15 eV/Å. A learned potential proposes how the ions follow a strain or a field, and directions in which it slides are pinned. That can leave one cell's modulus a fifth too high. The moduli are Voigt's averages, an upper bound. Neighbours are counted within 1.32 times the cation's usual distance to its three nearest anions, and their means are over the cations. The mean bond length averages each kind of bond's median. The formation energy is from the elements' crystals and molecules, whose runs had their own cutoff and k-meshes, with no correction. The electrons' responses are plain r²SCAN's. The spectrum is of independent electrons on a finer mesh, with the empty bands raised by HSE06's shift. Tauc's line is fitted where α is 30,000 to 200,000 per cm, and no gap is given where it ends well below the cells' lowest transitions. The index is at 633 nm, from ε∞ in a finite field, with that spectrum's dispersion.", "check_against_measurements": {"summary": "Against measurements on dense films and bulk glasses of oxides and oxynitrides, this method's mean error, and its root-mean-square error in a change, were: density 1% low and 5% (45 cases); Young's modulus 18% low and 21% (29 cases); index 1% high and 3% (34 cases); dielectric constant κ 3% low and 37% (76 cases); Tauc gap 13% low and 23% (31 cases, and 1 with no value). Over amorphous materials of all sorts, they were 1% high and 2% for 50 bond lengths, and 1% high and 13% for 53 coordination numbers. No formation energy or thermal conductivity was compared.", "properties": {"density": {"bar": "met", "least_change_taken_as_resolved": "12%"}, "Young's modulus": {"bar": "missed, with an error in a change of 21% (23% among films), against a bar of 11% and 64% for predicting no change", "least_change_taken_as_resolved": "26%"}, "refractive index": {"bar": "missed, with an error in a change of 4.1% among films, against a bar of 3.5% and 19% for predicting no change", "least_change_taken_as_resolved": "7%"}, "dielectric constant κ": {"bar": "missed, with an error in a change of 37% (45% among films), against a bar of 15% and 90% for predicting no change", "least_change_taken_as_resolved": "57%"}, "Tauc gap": {"bar": "missed, with an error in a change of 23%, against a bar of 9% and 39% for predicting no change", "least_change_taken_as_resolved": "26%"}, "mean bond length": {"bar": "missed, with an error in a change of 2.7% among films, against a bar of 2% and 22% for predicting no change", "least_change_taken_as_resolved": "4%"}, "mean coordination number": {"bar": "missed, with an error in a change of 13% (15% among films), against a bar of 10% and 69% for predicting no change", "least_change_taken_as_resolved": "17%"}}}, "atoms_in_the_cell": {"Hf": 24, "Lu": 12, "O": 66}, "density_g_per_cm3": 9.532, "mean_coordination": 6.333, "mean_bond_length_angstrom": 2.151, "formation_energy_ev_per_atom": -3.746, "failures": ["It gave no elastic constants. They came out unstable, which this method's noise can cause."], "structure_from_the_learned_potential": {"cubic_cell_side_angstrom": 11.016, "positions_angstrom": {"Hf": [[10.851, 10.06, 7.188], [1.383, 1.743, 7.012], [9.58, 9.02, 3.698], [7.444, 0.423, 7.57], [5.543, 4.163, 0.569], [5.073, 9.403, 8.724], [10.998, 6.944, 5.564], [1.881, 7.284, 8.225], [10.166, 2.329, 9.82], [8.023, 8.318, 6.742], [2.906, 9.865, 6.292], [6.913, 10.527, 3.982], [2.058, 4.09, 9.053], [9.876, 3.42, 5.21], [4.853, 9.578, 1.418], [1.903, 9.357, 2.718], [3.065, 6.589, 0.38], [7.38, 5.318, 5.582], [5.054, 6.084, 7.663], [10.46, 5.488, 10.8], [0.768, 5.511, 2.796], [9.481, 8.873, 9.852], [6.889, 7.041, 2.312], [2.135, 2.848, 0.844]], "Lu": [[8.61, 3.537, 2.168], [10.359, 0.163, 1.327], [4.617, 1.369, 9.366], [7.154, 6.727, 10.261], [7.34, 0.846, 0.171], [4.228, 7.145, 4.061], [7.306, 3.559, 8.527], [4.55, 1.781, 6.059], [1.015, 1.576, 3.731], [2.69, 4.53, 5.364], [1.755, 10.154, 10.181], [4.916, 1.873, 2.874]], "O": [[8.785, 10.207, 0.073], [6.097, 0.134, 1.857], [5.687, 8.762, 3.125], [0.931, 2.989, 5.435], [4.087, 2.733, 1.182], [9.106, 4.279, 9.864], [8.665, 10.606, 2.88], [4.068, 3.087, 4.47], [0.303, 8.824, 8.977], [9.386, 7.171, 10.874], [2.511, 5.943, 3.73], [1.642, 10.829, 7.846], [8.708, 7.642, 2.609], [1.241, 8.574, 6.571], [10.127, 4.938, 1.699], [0.815, 5.848, 9.309], [5.532, 7.529, 9.095], [4.074, 6.077, 5.894], [3.025, 8.945, 4.515], [9.032, 6.545, 6.021], [0.316, 7.675, 3.664], [7.761, 8.909, 4.749], [0.037, 0.546, 10.139], [8.51, 1.681, 8.855], [10.812, 5.148, 4.577], [7.267, 5.403, 1.088], [6.378, 10.893, 9.458], [4.208, 10.999, 7.52], [3.326, 10.69, 2.3], [2.988, 3.103, 7.286], [2.677, 2.188, 9.839], [10.681, 0.843, 6.38], [9.171, 1.955, 0.661], [8.309, 4.232, 4.148], [0.292, 10.435, 3.455], [3.327, 8.111, 1.803], [2.662, 8.0, 10.012], [3.644, 8.393, 7.524], [6.016, 5.03, 9.599], [6.502, 9.604, 7.251], [1.272, 5.968, 6.686], [0.398, 2.971, 8.269], [0.595, 3.633, 10.731], [7.69, 0.498, 5.618], [6.075, 4.501, 6.918], [3.229, 5.714, 8.469], [4.731, 5.895, 1.379], [4.043, 10.335, 10.392], [6.536, 2.964, 1.967], [6.266, 8.186, 0.643], [10.011, 2.281, 3.558], [0.81, 9.517, 0.962], [6.028, 1.911, 7.654], [1.194, 1.284, 1.589], [9.029, 10.013, 8.02], [1.203, 6.319, 0.998], [6.129, 2.526, 10.324], [2.492, 0.747, 5.474], [9.974, 8.863, 5.781], [8.27, 7.728, 8.7], [6.554, 6.997, 6.566], [5.266, 0.522, 4.517], [1.571, 3.652, 2.654], [8.6, 3.836, 6.691], [6.27, 6.12, 3.975], [3.084, 4.61, 10.798]]}}, "structure_relaxed_by_dft": {"cubic_cell_side_angstrom": 10.902, "positions_angstrom": {"Hf": [[10.719, 9.922, 7.237], [1.366, 1.736, 7.103], [9.559, 8.982, 3.775], [7.36, 0.444, 7.499], [5.46, 4.086, 0.514], [4.98, 9.344, 8.648], [0.013, 6.776, 5.572], [1.88, 7.373, 8.18], [10.019, 2.388, 9.683], [7.901, 8.167, 6.715], [2.88, 9.776, 6.22], [6.779, 10.334, 3.769], [1.929, 4.224, 8.844], [9.398, 2.404, 5.296], [4.759, 9.431, 1.318], [1.863, 9.175, 2.73], [3.08, 6.525, 0.162], [7.435, 5.087, 5.501], [5.001, 6.001, 7.56], [10.317, 5.531, 10.715], [0.815, 5.533, 2.708], [9.384, 8.87, 9.871], [6.881, 6.951, 2.275], [2.094, 2.831, 0.685]], "Lu": [[8.504, 3.522, 2.16], [10.22, 0.327, 1.508], [4.515, 1.419, 9.362], [7.121, 6.616, 10.124], [7.263, 0.903, 0.168], [4.279, 6.984, 4.154], [7.218, 3.539, 8.413], [4.435, 1.881, 5.994], [1.308, 1.657, 3.66], [2.333, 4.463, 5.226], [1.712, 10.258, 10.219], [4.71, 1.674, 2.727]], "O": [[8.694, 10.193, 0.203], [6.052, 0.061, 1.833], [5.684, 8.634, 3.109], [0.703, 2.768, 5.427], [4.066, 2.428, 0.831], [8.942, 4.37, 9.748], [8.597, 10.517, 2.9], [3.561, 2.809, 4.21], [0.295, 8.754, 8.969], [9.217, 7.188, 0.012], [2.625, 5.872, 3.55], [1.639, 10.673, 7.821], [8.655, 7.554, 2.763], [1.246, 8.487, 6.503], [10.014, 4.962, 1.721], [0.794, 5.954, 9.265], [5.572, 7.502, 8.93], [3.893, 5.856, 5.897], [3.056, 8.816, 4.473], [8.949, 6.418, 5.92], [0.409, 7.657, 3.65], [7.727, 8.982, 4.817], [10.832, 0.58, 9.899], [8.369, 1.663, 8.806], [0.143, 5.119, 4.544], [7.209, 5.285, 1.078], [6.309, 10.788, 9.375], [4.138, 0.043, 7.476], [3.352, 10.595, 2.393], [2.888, 3.232, 7.131], [2.443, 2.109, 9.471], [10.471, 0.854, 6.545], [9.079, 2.043, 0.638], [8.131, 3.708, 4.212], [0.378, 10.371, 3.53], [3.279, 8.058, 1.651], [2.751, 8.175, 9.864], [3.691, 8.286, 7.349], [5.88, 4.995, 9.42], [6.408, 9.548, 7.122], [1.291, 5.858, 6.802], [0.298, 3.098, 8.129], [0.553, 3.694, 10.561], [8.001, 0.917, 5.625], [5.996, 4.385, 6.752], [3.251, 5.878, 8.646], [4.688, 5.861, 1.216], [4.036, 10.351, 10.397], [6.393, 2.861, 1.911], [6.229, 8.107, 0.619], [10.02, 2.02, 3.335], [0.692, 9.435, 1.02], [5.931, 1.887, 7.575], [1.336, 1.163, 1.386], [8.873, 9.917, 8.031], [1.241, 6.328, 0.894], [6.142, 2.573, 10.152], [2.461, 0.757, 5.507], [9.874, 8.717, 5.828], [8.32, 7.584, 8.62], [6.448, 6.867, 6.393], [5.44, 0.668, 4.545], [1.565, 3.631, 2.466], [8.58, 3.702, 6.661], [6.296, 5.927, 3.88], [3.07, 4.478, 10.617]]}}, "run_times": ["melt and quench on the learned potential PET-MAD-S 1.6 (with VASP's single points, to correct its pressure), 6 runs (97 to 102 atoms): 8,236 to 9,301 s each on 4 vCPUs (AMD EPYC).", "r²SCAN+rVV10 relaxation in VASP, 6 runs (97 to 102 atoms): 754 to 9,015 s each on 16 vCPUs (AMD EPYC, Intel Xeon).", "r²SCAN response to a field in VASP, 4 runs (97 to 102 atoms): 1,697 to 3,813 s each on 16 vCPUs (AMD EPYC, Intel Xeon).", "r²SCAN+rVV10 force constants in VASP, 4 runs (97 to 102 atoms): 788 to 3,434 s each on 16 vCPUs (AMD EPYC, Intel Xeon).", "r²SCAN+rVV10 elastic constants in VASP, 5 runs (97 to 102 atoms): 1,437 to 2,982 s each on 16 vCPUs (AMD EPYC).", "HSE06 levels in VASP, 4 runs (97 to 102 atoms): 274 to 1,136 s each on 16 vCPUs (AMD EPYC, Intel Xeon).", "r²SCAN optical spectrum in VASP, 4 runs (97 to 102 atoms): 739 to 1,402 s each on 16 vCPUs (AMD EPYC, Intel Xeon).", "r²SCAN+rVV10 elastic constants in VASP, with no result: 3,136 s on 16 vCPUs (AMD EPYC)."]}